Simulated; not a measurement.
{"title": "Solution and diffusion of C in amorphous Mo₂C", "host": "amorphous Mo₂C", "guest": "C", "method": "Plane-wave PAW DFT in VASP 6.6.1, as means over periodic cells of 100 to 120 atoms that learned potentials quenched. The learned potential PET-MAD-S 1.6 mapped the guest's sites and hops. r²SCAN chose among them, and relaxed the lowest site and the highest saddle. PBEsol and RPBE are single points on those structures, scaled to their own volumes of the host, and may themselves prefer others. The searches, relaxations and vibrations used 400 eV, the k-point (¼, ¼, ¼), Gaussian smearing of 0.15 eV and, for most elements, cheaper PAW files. The final single points used 500 eV, a shifted 2×2×2 mesh and smearing of 0.1 eV, extrapolated to none, with the files C_GW_new, Mo_sv. Atoms were moved without spin. r²SCAN's final run was repeated from starting moments for the glass alone, and for another structure if that or a rough test of its own gained over 0.01 eV. The lower counts, and the other methods have no spin. r²SCAN favours moments, so a few μB in a cell needn't mean that the real glass is magnetic. The potential's own forces on the glass alone were subtracted from it, and we added weak springs against the glass's rearrangements, which it puts too low. Sites and tops were ranked by DFT's single points, less the potential's estimate of their further relaxation, and it also chose the steps of DFT's relaxations. The highest saddle was converged on DFT's forces, has a negative curvature along its mode, and was relaxed to both sides. The energies of the other sites and tops are r²SCAN's single points at structures that the potential relaxed, and so are too high, and can lie over the converged saddle. The chain's neighbours and jumps are all the potential's, and its sample of places is spread evenly over the potential's ranking.", "lab_check": "This sort of case hasn't been checked against measurements. For H in metallic glasses, the same calculation mostly gave barriers that were too high, by 30 to 80%, and too low a D.", "known_errors": "Six cells with H, O or F were repeated in r²SCAN in four ways: on a 3×3×3 mesh, at 600 eV with more exact PAW files, relaxed on the final settings, and in a second program (our DFT code). The activation energy of diffusion moved by at most 0.08 eV or 6%, and the solution energy by at most 0.03 eV or 14% for H, and 0.11 eV or 3% for O and F. The search can err by more. A harder map, from another seed, changed neither energy in three cells with H. In six with O or F it left the solution energy alone, and changed the activation energy by −7 to +3%, or once by −13% through a fall of the glass's own. In three with Cl it moved the solution energy by −0.9 to +0.2 eV (up to 70%), and the activation energy by −8 to +39%. Relaxing four more sites in DFT gave a lower total energy in 2 of 12 cells with O or F, by 8 and 24% of the activation energy, perhaps through falls of the glass's own. No other guest had these tests. They came before a further search, with the guest in each host atom's place, which a cell names if it had it. Between the cells of one glass, the activation energy of diffusion has a standard deviation of about 15%. The solution energy's is 0.06 eV for H in alloys and 0.2 eV in nitrides and carbides (of a typical 0.4 eV), 0.2 to 0.3 eV for N, O and F (about 10%), 0.3 to 0.4 eV for B, C and Cl (35 to 50%), and 0.2, 0.45 and 0.7 eV for He, S and Ar (about 20%). Br's is 0.7 eV, as large as its typical value. A smaller difference between two hosts may be chance.", "the_host": {"cells": "3 periodic cells with no surface, chosen from four or five for a low energy and no strong Bragg peak, though so small a cell can be partly ordered or demixed. Learned potentials quenched them from the melt (NEP89, under 1 GPa, at about 40 and 200 K/ps). The learned PET-MAD-S 1.6 annealed each briefly and kept whichever of 470 or more local disturbances, swaps of unlike atoms among them, lowered it, and r²SCAN relaxed it to about zero stress, in our DFT code, which also gave its density and modulus. Such a glass can still settle further, and a deposited film can be more porous, less pure or crystalline.", "atoms_in_a_cell": {"C": 36, "Mo": 72}, "density_g_cm3": 9.02, "rough_bulk_modulus_GPa": 280.0}, "definitions": "The guest is one added, neutral atom in a cell of fixed size. No atom is taken out, so a slow reaction with the film could end lower. Its solution energy is that of the lowest site found, over the glass and one atom's share of diamond, in the same method. The activation energy of permeation is that of the highest saddle on the lowest chain of hops found that repeats without end, in whichever direction is easiest, from the same zero, and can be negative. That of diffusion is the difference of the two. Both are for a dilute guest that has found the lowest site, with no pores, surfaces or other guests, and none of the three includes vibrations. A chain restores the glass once in each period, so any easier way that leaves it changed, as by trading places with its atoms, is missed. Sites at which the potential shows that the glass has had a fall of its own aren't used. Where DFT still finds that the glass's moves at the site or the saddle lower it without the guest, that energy counts from the lower glass. The guest's own damage can hide such a fall, and none is taken out of the total energies of the chain and the other places. Vibrations are the guest's own, harmonic, with the host held, and at the saddle the two highest count. All three can be real there, since the unstable mode also moves the host. A zero-point term is to be added to its energy. D can be off by several orders of magnitude, and by most when cold. It's the chain's mean squared jump times the quantum harmonic rate from the lowest site over the highest saddle, with no tunnelling, no other sites filled and no other saddles. Its mean over the cells is geometric. A partial volume comes from the rise in pressure and the host's rough bulk modulus, and so does the estimated change at a relaxed volume, which isn't included in any value. Neighbours are at most 15% farther than the nearest atom, or 28% once each distance is divided by the sum of the two covalent radii. atoms_near gives the x, y and z from the guest, in Å, of the atoms within 3.4 Å. Charges are Bader's.", "means_over_the_cells": {"solution_energy_eV": {"r²SCAN": -0.32, "PBEsol": -0.39, "RPBE": -0.3}, "activation_energy_of_permeation_eV": {"r²SCAN": 2.38, "PBEsol": 2.28, "RPBE": 2.21}, "activation_energy_of_diffusion_eV": {"r²SCAN": 2.7, "PBEsol": 2.67, "RPBE": 2.51}, "zero-point_terms_eV": {"r²SCAN": {"activation_energy_of_diffusion": -0.02}}, "log10_of_D_in_m²_per_s": {"25 °C": {"r²SCAN": -52.2, "PBEsol": -51.7, "RPBE": -49.1, "spread": 3.2}, "100 °C": {"r²SCAN": -43.1, "PBEsol": -42.6, "RPBE": -40.5, "spread": 2.5}, "400 °C": {"r²SCAN": -26.8, "PBEsol": -26.6, "RPBE": -25.4, "spread": 1.4}}}, "methods_agree_on_the_sign_of": {"solution_energy": true, "activation_energy_of_permeation": true}, "methods'_spread_as_a_%_of_the_activation_energy_of_diffusion": 7, "by_cell": {"cell 1": {"search": "On the potential, 220 starts, 100 shakes of the lower sites and 802 rough paths gave sites at 155 places over 1 Å apart, and 76 saddles. No saddles were found to join 19 of the paths that were refined, which count by their highest points.", "solution_energy_eV": {"r²SCAN": -0.31, "PBEsol": -0.45, "RPBE": -0.3}, "activation_energy_of_permeation_eV": {"r²SCAN": 2.38, "PBEsol": 2.49, "RPBE": 2.26}, "activation_energy_of_diffusion_eV": {"r²SCAN": 2.69, "PBEsol": 2.94, "RPBE": 2.56}, "r²SCAN": {"lowest_site": {"neighbours_Å": "Mo 2.12, Mo 2.13, Mo 2.17, Mo 2.19, Mo 2.26, Mo 2.34", "charge_e": -1.35, "cell's_moment_μB": {"with_the_guest": 0.0, "glass_alone": 0.0}, "wavenumbers_per_cm": "425, 555, 603", "partial_volume_Å³": 2.9, "estimated_change_at_a_relaxed_volume_eV": -0.02, "host's_largest_move_Å": "C 2.43", "without_the_guest": "the glass relaxes to another state, at +0.24 eV on the searches' settings", "atoms_near": "Mo 0.55 -0.68 -1.92; Mo -0.25 -0.87 1.93; Mo 2.11 -0.37 0.32; Mo -2.05 -0.70 -0.35; Mo 0.91 1.68 1.21; Mo -0.92 1.63 -1.41; C 0.59 2.74 -0.60; Mo -2.33 1.20 1.60; Mo 2.05 1.64 -1.69; C 2.23 -2.00 -1.07; C -2.86 1.40 -0.43; C -2.40 -0.98 1.89"}, "highest_saddle": {"neighbours_Å": "C 1.41, Mo 2.02, Mo 2.11, Mo 2.22, Mo 2.32, Mo 2.46", "charge_e": -0.87, "cell's_moment_μB": {"with_the_guest": 0.0, "glass_alone": 0.0}, "wavenumbers_per_cm": "361, 573, 986", "partial_volume_Å³": 12.5, "estimated_change_at_a_relaxed_volume_eV": -0.15, "host's_largest_move_Å": "C 1.02", "without_the_guest": "the glass relaxes to another state, at +0.27 eV on the searches' settings", "atoms_near": "C 0.24 1.12 0.82; Mo -0.79 -0.61 -1.75; Mo 0.95 -0.61 1.78; Mo -1.76 -1.08 0.80; Mo -0.43 2.07 -0.95; Mo 2.07 0.15 -1.32; C 0.59 0.84 -2.56; C 1.66 -2.27 0.46; C -2.26 1.07 -1.79; Mo 2.22 2.46 0.05; Mo 0.47 2.45 2.26"}, "total_energies_over_the_lowest_site's_on_the_searches'_settings_eV": {"an_even_sample_of_the_places": [["6 Mo", 1.67], ["1 C, 6 Mo", 1.94], ["1 C, 5 Mo", 1.64], ["5 Mo", 1.95], ["1 C, 5 Mo", 2.22], ["1 C, 5 Mo", 2.37], ["1 C, 5 Mo", 2.92], ["2 C, 4 Mo", 2.85], ["1 C, 4 Mo", 3.49], ["1 C, 5 Mo", 3.77]], "one_period_of_the_chain": [{"from": "1 C, 5 Mo", "site_eV": 2.94, "jump_Å": 0.1, "through": "1 C, 5 Mo", "converged_saddle_eV": 2.91}, {"from": "1 C, 5 Mo", "site_eV": 2.77, "jump_Å": 1.2, "through": "1 C, 5 Mo", "converged_saddle_eV": 2.88}, {"from": "1 C, 6 Mo", "site_eV": 1.94, "jump_Å": 0.6, "through": "1 C, 5 Mo", "top_eV": 2.3}, {"from": "5 Mo", "site_eV": 2.21, "jump_Å": 1.7, "through": "4 Mo", "top_eV": 2.47}, {"from": "6 Mo", "site_eV": 1.16, "jump_Å": 2.0, "through": "1 C, 4 Mo", "top_eV": 2.53}, {"from": "1 C, 5 Mo", "site_eV": 1.35, "jump_Å": 1.4, "through": "1 C, 4 Mo", "top_eV": 2.03}, {"from": "1 C, 5 Mo", "site_eV": 1.87, "jump_Å": 0.9, "through": "1 C, 5 Mo", "top_eV": 2.09}, {"from": "6 Mo", "site_eV": 2.0, "jump_Å": 2.9, "through": "1 C, 5 Mo", "rough_path's_top_eV": 2.41}, {"from": "1 C, 6 Mo", "site_eV": 1.33, "jump_Å": 1.4, "through": "1 C, 5 Mo", "top_eV": 2.49}, {"from": "6 Mo", "site_eV": 2.38, "jump_Å": 1.0, "through": "5 Mo", "top_eV": 2.08}, {"from": "6 Mo", "site_eV": 2.11, "jump_Å": 1.6, "through": "4 Mo", "top_eV": 2.5}, {"from": "6 Mo", "site_eV": 1.35, "jump_Å": 1.2, "through": "4 Mo", "top_eV": 2.37}, {"from": "5 Mo", "site_eV": 2.36, "jump_Å": 1.1, "through": "4 Mo", "top_eV": 2.71}, {"from": "5 Mo", "site_eV": 2.45, "jump_Å": 1.8, "through": "5 Mo", "top_eV": 2.36}, {"from": "6 Mo", "site_eV": 0.9, "jump_Å": 3.0, "through": "5 Mo", "top_eV": 2.72}, {"from": "5 Mo", "site_eV": 1.15, "jump_Å": 3.1, "through": "4 Mo", "rough_path's_top_eV": 1.53}, {"from": "5 Mo", "site_eV": 1.16, "jump_Å": 1.2, "through": "5 Mo", "rough_path's_top_eV": 2.3}, {"from": "5 Mo", "site_eV": 2.28, "jump_Å": 0.6, "through": "1 C, 5 Mo", "top_eV": 2.43}, {"from": "1 C, 5 Mo", "site_eV": 2.11, "jump_Å": 1.5, "through": "1 C, 4 Mo", "top_eV": 2.84}, {"from": "2 C, 4 Mo", "site_eV": 2.7, "jump_Å": 0.9, "saddle": "none on the potential"}, {"from": "1 C, 6 Mo", "site_eV": 2.25, "jump_Å": 1.1, "through": "1 C, 6 Mo", "top_eV": 2.32}, {"from": "1 C, 6 Mo", "site_eV": 1.94, "jump_Å": 1.1, "through": "1 C, 4 Mo", "top_eV": 2.85}, {"from": "1 C, 5 Mo", "site_eV": 2.82, "jump_Å": 0.1, "through": "1 C, 5 Mo", "top_eV": 2.9}]}}}, "cell 2": {"search": "On the potential, 220 starts, 100 shakes of the lower sites and 629 rough paths gave sites at 154 places over 1 Å apart, and 54 saddles. No saddles were found to join 12 of the paths that were refined, which count by their highest points.", "solution_energy_eV": {"r²SCAN": -0.57, "PBEsol": -0.59, "RPBE": -0.53}, "activation_energy_of_permeation_eV": {"r²SCAN": 2.35, "PBEsol": 2.12, "RPBE": 2.12}, "activation_energy_of_diffusion_eV": {"r²SCAN": 2.91, "PBEsol": 2.71, "RPBE": 2.64}, "r²SCAN": {"lowest_site": {"neighbours_Å": "Mo 2.06, Mo 2.09, Mo 2.11, Mo 2.13, Mo 2.13, Mo 2.23", "charge_e": -1.49, "cell's_moment_μB": {"with_the_guest": 0.0, "glass_alone": 0.0}, "wavenumbers_per_cm": "592, 639, 703", "partial_volume_Å³": 6.0, "estimated_change_at_a_relaxed_volume_eV": -0.04, "host's_largest_move_Å": "Mo 0.22", "without_the_guest": "the glass relaxes back", "atoms_near": "Mo 0.42 0.52 1.94; Mo -0.41 -0.27 -2.03; Mo 1.69 -1.23 -0.26; Mo 0.92 1.86 -0.48; Mo -1.75 1.21 0.12; Mo -1.34 -1.49 0.99; C 0.51 -2.72 0.88; C 0.70 1.39 -2.61; C -1.85 -2.16 -1.09; C -2.30 1.05 -2.05"}, "highest_saddle": {"neighbours_Å": "Mo 1.91, Mo 1.98, Mo 2.14, Mo 2.15, C 2.18", "charge_e": -1.23, "cell's_moment_μB": {"with_the_guest": 0.0, "glass_alone": 0.0}, "wavenumbers_per_cm": "133i, 581, 911", "partial_volume_Å³": 8.0, "estimated_change_at_a_relaxed_volume_eV": -0.07, "host's_largest_move_Å": "Mo 0.50", "without_the_guest": "the glass relaxes back", "atoms_near": "Mo 0.85 -0.28 1.69; Mo -1.52 0.27 -1.25; Mo -0.34 -2.09 -0.31; Mo 0.64 2.04 -0.13; C 0.67 0.85 -1.89; Mo 2.26 -0.36 -0.86; Mo -1.84 -0.41 1.73; C -2.46 -1.24 -0.02; C -1.12 -1.68 -2.25; C 2.96 -0.10 1.35; Mo 0.64 -0.82 -3.09; Mo -2.54 2.04 0.93"}, "total_energies_over_the_lowest_site's_on_the_searches'_settings_eV": {"an_even_sample_of_the_places": [["6 Mo", 1.23], ["6 Mo", 1.56], ["6 Mo", 2.05], ["1 C, 5 Mo", 1.98], ["1 C, 5 Mo", 2.5], ["1 C, 6 Mo", 2.35], ["2 C, 4 Mo", 2.62], ["1 C, 6 Mo", 3.13], ["1 C, 5 Mo", 3.7], ["1 C, 4 Mo", 3.92]], "one_period_of_the_chain": [{"from": "6 Mo", "site_eV": 1.4, "jump_Å": 2.2, "through": "1 C, 4 Mo", "converged_saddle_eV": 2.87}, {"from": "1 C, 5 Mo", "site_eV": 2.13, "jump_Å": 0.3, "through": "1 C, 6 Mo", "top_eV": 2.52}, {"from": "6 Mo", "site_eV": 2.17, "jump_Å": 1.8, "through": "5 Mo", "top_eV": 2.69}, {"from": "5 Mo", "site_eV": 1.38, "jump_Å": 1.9, "through": "4 Mo", "top_eV": 1.63}, {"from": "7 Mo", "site_eV": 1.24, "jump_Å": 2.5, "through": "5 Mo", "top_eV": 2.41}, {"from": "6 Mo", "site_eV": 0.68, "jump_Å": 1.6, "through": "6 Mo", "top_eV": 1.2}, {"from": "5 Mo", "site_eV": 0.62, "jump_Å": 2.9, "through": "5 Mo", "top_eV": 2.31}, {"from": "6 Mo", "site_eV": 1.24, "jump_Å": 1.1, "saddle": "none on the potential"}, {"from": "6 Mo", "site_eV": 2.19, "jump_Å": 1.8, "through": "5 Mo", "top_eV": 2.36}, {"from": "6 Mo", "site_eV": 0.16, "jump_Å": 1.6, "through": "4 Mo", "top_eV": 2.4}, {"from": "6 Mo", "site_eV": 2.24, "jump_Å": 1.0, "saddle": "none on the potential"}, {"from": "5 Mo", "site_eV": 1.01, "jump_Å": 1.7, "through": "5 Mo", "top_eV": 1.52}]}}}, "cell 3": {"search": "On the potential, 220 starts, 100 shakes of the lower sites and 651 rough paths gave sites at 164 places over 1 Å apart, and 79 saddles. No saddles were found to join 17 of the paths that were refined, which count by their highest points.", "solution_energy_eV": {"r²SCAN": -0.08, "PBEsol": -0.12, "RPBE": -0.07}, "activation_energy_of_permeation_eV": {"r²SCAN": 2.41, "PBEsol": 2.22, "RPBE": 2.26}, "activation_energy_of_diffusion_eV": {"r²SCAN": 2.49, "PBEsol": 2.34, "RPBE": 2.33}, "r²SCAN": {"lowest_site": {"neighbours_Å": "Mo 1.99, Mo 2.02, Mo 2.10, Mo 2.13, Mo 2.16", "charge_e": -1.35, "cell's_moment_μB": {"with_the_guest": 0.0, "glass_alone": 0.0}, "wavenumbers_per_cm": "502, 656, 746", "partial_volume_Å³": 5.8, "estimated_change_at_a_relaxed_volume_eV": -0.04, "host's_largest_move_Å": "C 0.37", "without_the_guest": "the glass relaxes back", "atoms_near": "Mo -1.69 -0.93 0.49; Mo 1.21 0.36 1.57; Mo 1.14 1.08 -1.40; Mo -0.78 1.95 0.41; Mo 0.74 -1.96 -0.52; C -1.08 1.76 -1.82; C 1.99 -0.89 -1.81; C 2.64 -0.98 0.82; Mo -1.44 -0.25 -2.65; C -1.71 -1.13 2.46; C -1.31 -2.96 -0.02; C -3.05 -0.52 -1.02; Mo -1.66 1.00 2.75"}, "highest_saddle": {"neighbours_Å": "C 1.41, Mo 2.05, Mo 2.07, Mo 2.08, Mo 2.60", "charge_e": -0.61, "cell's_moment_μB": {"with_the_guest": 0.0, "glass_alone": 0.0}, "wavenumbers_per_cm": "229i, 671, 856", "partial_volume_Å³": 5.9, "estimated_change_at_a_relaxed_volume_eV": -0.04, "host's_largest_move_Å": "C 0.60", "without_the_guest": "the glass relaxes back", "atoms_near": "C 0.08 1.34 0.43; C -1.75 -0.56 0.52; Mo 0.54 1.10 -1.65; Mo 1.42 -1.50 -0.14; Mo -0.24 -0.10 2.07; Mo -2.06 1.51 0.46; C 0.81 -1.04 -2.27; Mo 2.43 0.55 1.60; Mo -1.40 -2.60 0.44; C -1.87 -2.15 -1.83; Mo 0.37 3.32 0.58"}, "total_energies_over_the_lowest_site's_on_the_searches'_settings_eV": {"an_even_sample_of_the_places": [["1 C, 5 Mo", 0.37], ["1 C, 5 Mo", 1.31], ["6 Mo", 1.25], ["1 C, 6 Mo", 1.42], ["6 Mo", 2.12], ["1 C, 5 Mo", 2.15], ["1 C, 4 Mo", 2.32], ["1 C, 6 Mo", 2.95], ["1 C, 4 Mo", 3.19], ["2 C, 4 Mo", 3.71]], "one_period_of_the_chain": [{"from": "2 C, 4 Mo", "site_eV": 2.26, "jump_Å": 1.4, "through": "1 C, 3 Mo", "converged_saddle_eV": 2.42}, {"from": "1 C, 4 Mo", "site_eV": 1.37, "jump_Å": 1.6, "through": "1 C, 4 Mo", "top_eV": 2.76}, {"from": "6 Mo", "site_eV": 1.49, "jump_Å": 0.3, "through": "6 Mo", "top_eV": 1.55}, {"from": "6 Mo", "site_eV": 1.5, "jump_Å": 0.9, "saddle": "none on the potential"}, {"from": "4 Mo", "site_eV": 2.03, "jump_Å": 1.5, "through": "4 Mo", "top_eV": 1.95}, {"from": "5 Mo", "site_eV": 0.17, "jump_Å": 0.7, "through": "1 C, 6 Mo", "top_eV": 1.27}, {"from": "1 C, 6 Mo", "site_eV": 1.17, "jump_Å": 1.4, "through": "1 C, 4 Mo", "top_eV": 1.47}, {"from": "1 C, 4 Mo", "site_eV": 1.32, "jump_Å": 1.0, "through": "1 C, 5 Mo", "top_eV": 1.49}, {"from": "1 C, 6 Mo", "site_eV": 1.42, "jump_Å": 1.1, "through": "1 C, 6 Mo", "top_eV": 1.54}, {"from": "5 Mo", "site_eV": 0.94, "jump_Å": 1.3, "through": "4 Mo", "top_eV": 1.11}, {"from": "5 Mo", "site_eV": 0.74, "jump_Å": 0.4, "through": "1 C, 5 Mo", "top_eV": 1.13}, {"from": "1 C, 5 Mo", "site_eV": 1.07, "jump_Å": 1.3, "through": "1 C, 5 Mo", "top_eV": 1.71}, {"from": "1 C, 6 Mo", "site_eV": 1.69, "jump_Å": 0.8, "through": "1 C, 5 Mo", "top_eV": 1.81}, {"from": "1 C, 5 Mo", "site_eV": 1.31, "jump_Å": 1.2, "saddle": "none on the potential"}, {"from": "1 C, 5 Mo", "site_eV": 2.32, "jump_Å": 0.6, "through": "1 C, 5 Mo", "top_eV": 2.26}, {"from": "5 Mo", "site_eV": 1.26, "jump_Å": 1.2, "through": "5 Mo", "top_eV": 1.78}, {"from": "6 Mo", "site_eV": 1.74, "jump_Å": 1.1, "saddle": "none on the potential"}, {"from": "1 C, 6 Mo", "site_eV": 0.8, "jump_Å": 0.6, "saddle": "none on the potential"}, {"from": "1 C, 6 Mo", "site_eV": 0.88, "jump_Å": 1.0, "through": "1 C, 5 Mo", "top_eV": 1.03}, {"from": "6 Mo", "site_eV": 0.63, "jump_Å": 1.4, "through": "1 C, 5 Mo", "top_eV": 1.77}, {"from": "1 C, 4 Mo", "site_eV": 1.54, "jump_Å": 1.0, "through": "1 C, 3 Mo", "top_eV": 2.52}, {"from": "1 C, 4 Mo", "site_eV": 2.5, "jump_Å": 0.6, "through": "1 C, 4 Mo", "top_eV": 2.5}]}}}}, "doubts": ["The chain is one on which the added C atom itself travels. Trading places with the host's own C wasn't searched, and may be easier.", "Some of these results are doubtful; see the notes after them."], "notes_on_the_results": {"doubts": ["In cell 1, at the lowest site one of the host's C atoms has moved 2.4 Å, to another place. The search can miss lower sites of that sort, and the way to this one wasn't calculated.", "In cell 1, the motion across the highest saddle is chiefly that of the host's atoms, so the guest's own vibrations give a poor prefactor."]}, "run_times": ["r²SCAN relaxation of the glass alone, in VASP, 3 runs (108 atoms): 437 to 522 s each on 16 vCPUs (AMD EPYC, Intel Xeon).", "a map of the guest's sites and hops on the learned potential PET-MAD-S 1.6, 3 runs (109 atoms): 6,910 to 7,273 s each on 32 vCPUs (AMD EPYC).", "r²SCAN single points, relaxations and vibrations at the guest's sites, in VASP, 3 runs (109 atoms): 1,500 to 2,399 s each on 32 vCPUs (AMD EPYC).", "final r²SCAN single point without spin, in VASP, 9 runs (108 to 109 atoms): 866 to 1,530 s each on 32 vCPUs (AMD EPYC, Intel Xeon).", "final r²SCAN single point with spin, in VASP, 3 runs (108 atoms): 2,179 to 2,571 s each on 32 vCPUs (Intel Xeon).", "r²SCAN single points with and without spin, in VASP, 6 runs (109 atoms): 452 to 1,134 s each on 16 vCPUs (AMD EPYC, Intel Xeon).", "final PBEsol single point without spin, in VASP, 9 runs (108 to 109 atoms): 369 to 591 s each on 32 vCPUs (AMD EPYC, Intel Xeon).", "final RPBE single point without spin, in VASP, 9 runs (108 to 109 atoms): 336 to 608 s each on 32 vCPUs (AMD EPYC, Intel Xeon).", "r²SCAN relaxation of the glass with its guest taken out, in VASP, 10 runs (108 atoms): 556 to 1,009 s each on 16 vCPUs (AMD EPYC, Intel Xeon).", "r²SCAN single points, saddles and vibrations along the guest's chains of hops, in VASP, 3 runs (109 atoms): 4,553 to 6,446 s each on 32 vCPUs (AMD EPYC, Intel Xeon).", "r²SCAN single points of the guest's gas or crystal, in VASP (2 atoms): 66 s on 16 vCPUs (AMD EPYC).", "PBEsol single points of the guest's gas or crystal, in VASP (2 atoms): 42 s on 16 vCPUs (AMD EPYC).", "RPBE single points of the guest's gas or crystal, in VASP (2 atoms): 51 s on 16 vCPUs (AMD EPYC)."]}